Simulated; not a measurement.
{"formula": "LaScRuSi2", "space_group": "I-4m2", "property": "orbital make-up of the electronic states", "method": {"name": "r²SCAN, with Löwdin's projections of the states", "program": "our DFT code", "known_error": "In our tests on 61 crystals, our DFT code and VASP agreed within 0.05 eV on a centre and 1 point on a share nine times in ten, but another choice of orbitals often changes a share by 10 to 60% of itself, and typically moves a centre by 0.1 eV, or by 0.3 for an early metal's d and 0.7 for a metal's p."}, "notes": ["Our DFT code projects the states on free atoms' orbitals, made orthogonal by Löwdin's method, and our own script averages over energy, so counts and shares are approximate.", "A shell's centre is the mean energy of the middle 80% of its filled states, over all its element's atoms, and its marks are the means around their 10% and 90% points. Its count includes its share of the bonds, so a formally empty shell has one too.", "Energies are from the Fermi level, and states are counted down to −12 eV, or −17 for La 5d, Sc 3d and Si 3p. A shell may have gaps between its marks, so its centre is a mean and needn't be a level. Weight in a distant band can pull a mark far out, and the centre too.", "Densities of states are of both spins, and are converged to about 5%, except beside narrow peaks and in dips. Those at the Fermi level are averaged over about 0.1 eV, so beside a steep edge they take in its tail.", "The rest of the states lies in shells that aren't named, such as most elements' outer s, or in no orbital, as between the atoms. Most metals' empty p shells aren't projected on, so their neighbours' counts and shares take in part of that weight.", "The d shells of La and Sc are wide enough to take in part of the neighbours' states, so their weight in the filled states and at the Fermi level can be too high.", "The f shell of La is empty in the free atom, so its count is mixed in from other states, and its weight in the filled states and at the Fermi level depends much on the projection."], "values": {"filled_shells": {"La 5d": {"electrons_per_atom": 2.3, "centre_eV": -2.31, "lower_mark_eV": -7.3, "upper_mark_eV": -0.4}, "La 4f": {"electrons_per_atom": 0.2, "centre_eV": -1.73, "lower_mark_eV": -5.0, "upper_mark_eV": -0.4}, "Sc 3d": {"electrons_per_atom": 1.8, "centre_eV": -1.91, "lower_mark_eV": -5.7, "upper_mark_eV": -0.5}, "Ru 4d": {"electrons_per_atom": 7.5, "centre_eV": -1.91, "lower_mark_eV": -3.6, "upper_mark_eV": -0.6}, "Si 3p": {"electrons_per_atom": 3.0, "centre_eV": -2.65, "lower_mark_eV": -5.7, "upper_mark_eV": -0.8}}, "states_at_the_fermi_level_per_eV_per_atom": 0.53, "mean_states_per_eV_per_atom_in_ranges_from_the_fermi_level": {"−1.5 to 0 eV": 0.85, "−0.3 to 0 eV": 0.54, "0 to 0.3 eV": 0.6, "0 to 1.5 eV": 0.46}, "shares_at_the_fermi_level_percent": {"Ru 4d": 31, "La 5d": 24, "Si 3p": 19, "Sc 3d": 14, "La 4f": 2, "the rest": 10}, "states_at_the_fermi_level_per_eV_per_atom_of_its_element": {"La 5d": 0.63, "La 4f": 0.06, "Sc 3d": 0.36, "Ru 4d": 0.83, "Si 3p": 0.25}}, "structure": {"cell": {"a": 4.142, "c": 11.365}, "sites": [["La", "2a", 0, 0, 0], ["Sc", "2c", 0, 0.5, 0.25], ["Ru", "2d", 0, 0.5, 0.75], ["Si", "4e", 0, 0, 0.3916]], "relaxed_in": "r²SCAN", "starting_structure": "a calculated one from the Alexandria database"}, "ground_state": {"method": "r²SCAN", "program": "our DFT code", "energy_above_hull_meV_per_atom": 113, "magnetic_order": "none"}, "repeats": [{"of": "the analysis of the shells", "report": ["Our own script projected VASP's r²SCAN states of our DFT code's structure on free atoms' orbitals, made orthogonal by Löwdin's method, so counts and shares are approximate.", "Filled states per atom, of the shells that this analysis covers, with their centre, and in brackets their mean energies around the 10% and the 90% mark: La 5d, 2.3 electrons at −2.33 eV (−7.31 to −0.40); La 4f, 0.2 electrons at −1.78 eV (−5.11 to −0.38); Sc 3d, 1.9 electrons at −1.92 eV (−5.66 to −0.55); Ru 4d, 7.5 electrons at −1.90 eV (−3.55 to −0.61); Si 3p, 3.0 electrons at −2.65 eV (−5.73 to −0.85).", "Energies are from the Fermi level, and states are counted down to −12 eV, or −17 for La 5d, Sc 3d and Si 3p. A shell may have gaps between its marks, and a little weight in a distant band can pull either one far out. The d shells of La and Sc are wide enough to take in part of their neighbours' states, so their counts can be too high. The f shell of La is empty in the free atom, so what is counted in it is mixed in from other states, and depends much on the projection."]}, {"of": "the analysis of the Fermi level", "report": ["Our own script projected VASP's r²SCAN states of our DFT code's structure on free atoms' orbitals, made orthogonal by Löwdin's method, so counts and shares are approximate.", "States at the Fermi level, per eV and per atom of each element: La 5d 0.639, La 4f 0.064, Sc 3d 0.365, Ru 4d 0.839 and Si 3p 0.249. So the states there are 24% La 5d, 2% La 4f, 14% Sc 3d, 32% Ru 4d, 19% Si 3p and 10% in other orbitals. The d shells of La and Sc are wide enough to take in part of their neighbours' states, so their shares can be too high.", "All the states, of both spins, per eV and atom: 0.531 at the Fermi level. Below it they average 0.542 over 0.3 eV and 0.853 over 1.5 eV, and above it 0.609 and 0.454.", "Within 1.5 eV of the Fermi level, and averaged over about 0.1 eV, that density is highest (1.40) at −0.90 eV, and stays above half of that from −2.23 to −0.63 eV, which reaches beyond those 1.5 eV. It is lowest (0.19) at +0.70 eV."]}], "notes_on_the_results": {"notes": ["Within 1.5 eV of the Fermi level the density of states, per eV and atom and averaged over about 0.1 eV, is highest (1.40) at −0.90 eV. It stays above half of that from −2.23 to −0.63 eV, which reaches beyond those 1.5 eV. Within 1.5 eV of the Fermi level it is lowest (0.19) at +0.70 eV."]}, "run_times": {"this_property": ["Our DFT code, r²SCAN single point with density of states (5 atoms, 9×9×9 k-mesh, 17×17×17 k-mesh for the density of states): 42 s on 4 vCPUs (AMD EPYC)."]}}